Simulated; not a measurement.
{"formula": "NaB(OH)4", "space_group": "P2_12_12_1", "property": "orbital make-up of the electronic states", "method": {"name": "r²SCAN, with Löwdin's projections of the states", "program": "our DFT code", "known_error": "In our tests on 61 crystals, our DFT code and VASP agreed within 0.05 eV on a centre and 1 point on a share nine times in ten, but another choice of orbitals often changes a share by 10 to 60% of itself, and typically moves a centre by 0.1 eV, or by 0.3 for an early metal's d and 0.7 for a metal's p."}, "notes": ["Our DFT code projects the states on free atoms' orbitals, made orthogonal by Löwdin's method, and our own script averages over energy, so counts and shares are approximate.", "A shell's centre is the mean energy of the middle 80% of its filled states, over all its element's atoms, and its marks are the means around their 10% and 90% points. Its count includes its share of the bonds, so a formally empty shell has one too.", "What a shell has below the lowest energy that is counted, as in the 2s bands of N, O and F, is left out, so its count can be short.", "Energies are from the valence-band top, and states are counted down to −12 eV. A shell may have gaps between its marks, so its centre is a mean and needn't be a level. Weight in a distant band can pull a mark far out, and the centre too.", "The shares of the highest filled and the lowest empty state are means over any states that are degenerate with them. Those within 0.3 eV can differ, since a flatter band nearby can outweigh that state.", "The remaining notes are on the crystal's structure and ground state.", "The gap in r²SCAN is typically 20 to 30% too narrow, by our tests."], "caution": "Some of these results are doubtful; see the notes after them.", "values": {"filled_shells": {"H 1s": {"electrons_per_atom": 0.4, "centre_eV": -5.73, "lower_mark_eV": -7.4, "upper_mark_eV": -2.6}, "B 2p": {"electrons_per_atom": 1.1, "centre_eV": -5.03, "lower_mark_eV": -6.5, "upper_mark_eV": -2.3}, "O 2p": {"electrons_per_atom": 5.0, "centre_eV": -2.62, "lower_mark_eV": -6.6, "upper_mark_eV": -0.2}}, "shares_within_0.3_eV_of_the_valence_band_top_percent": {"O 2p": 98, "the rest": 2}, "shares_within_0.3_eV_of_the_conduction_band_bottom_percent": {"H 1s": 21, "O 2p": 5, "the rest": 73}, "shares_of_the_highest_filled_state_percent": {"O 2p": 98, "the rest": 1}, "shares_of_the_lowest_empty_state_percent": {"H 1s": 21, "O 2p": 3, "the rest": 76}}, "structure": {"cell": {"a": 5.328, "b": 6.484, "c": 9.432}, "sites": [["Na", "4a", 0.0433, 0.2206, 0.2286], ["H", "4a", 0.0053, 0.7311, 0.7836], ["H", "4a", 0.1578, 0.2174, 0.9377], ["H", "4a", 0.1799, 0.8985, 1.0018], ["H", "4a", 0.2166, 0.445, 0.5932], ["B", "4a", 0.0234, 0.5092, 0.9399], ["O", "4a", 0.1025, 0.7009, 0.8699], ["O", "4a", 0.1089, 0.5157, 0.0893], ["O", "4a", 0.1341, 0.3279, 0.8681], ["O", "4a", 0.2467, 0.0108, 0.0599]], "relaxed_in": "r²SCAN", "starting_structure": "a calculated one from the Open Quantum Materials Database"}, "ground_state": {"method": "r²SCAN", "program": "our DFT code", "energy_above_hull_meV_per_atom": 0, "magnetic_order": "none"}, "notes_on_the_results": {"notes": ["The rest of the states lies in shells that aren't named, such as most elements' outer s, or in no orbital, as between the atoms. At the conduction-band bottom it is so large that the named shells are a poor description. Most metals' empty p shells aren't projected on, so their neighbours' counts and shares take in part of that weight."]}, "run_times": {"this_property": ["Our DFT code, r²SCAN single point with density of states (40 atoms, 60 k-points, 594-point k-mesh for the density of states): 56 s on 16 vCPUs (AMD EPYC)."]}}